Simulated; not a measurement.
{"title": "The resistivity that dilute Sn adds to Mo", "method": "Plane-wave PAW DFT in our DFT code, at 570 eV with a Fermi–Dirac smearing of 0.1 eV. In a small cell of 64 sites, r²SCAN relaxed each defect from one or more shaken starts with no symmetry, and the lowest end was searched for lower electronic and magnetic states in each functional but LAK, which is run without spin, and only where r²SCAN finds no moment. A moment that gains under 0.01 eV is dropped. That form, and up to two within 0.2 eV of it, were then relaxed with their symmetry held in a large cell of 216 sites at the crystal's own lattice, which chose between them. The resistivity is that of a lone defect in the infinite metal, to all orders in the large cell's self-consistent potential (on 4×4×4 k-points), and is averaged over its equivalent sites and orientations. One at.% is one defect for each 100 of the crystal's atoms. PBEsol, RPBE and LAK take the same structure, scaled to their own volume of the crystal. It's the cold, dilute limit, with no phonons, clusters or Kondo effect, and with no spin–orbit coupling unless that is named.", "our tests": "In our r²SCAN tests on about ten symmetric defects in six good metals, a denser mesh or a smearing of 0.04 eV changed the resistivity by at most 2%, and a cell of half the size by at most 4% (or 5% for one very weak scatterer). On 28 impurities' places, about twice as many fresh starts of the same kinds found nothing lower by more than about 0.01 eV, but other kinds of start often did. The functionals' spread is no bound on the error. Where H, B, C, N, O, F, P, S, Cl or Ar stands for a host atom, it was also searched from farther off that site. That found a lower form or pair at about one site in five, as their records say. Other guests had that search only in a few roomy hosts. About 600 of the searched sites also had a wider search in VASP, which led to a still lower form or pair at about 4% of them, so some of the rest probably have one too.", "lab check": "This method passed its lab check on elemental metals. The main method differed from the measured residual resistivities of 67 solutes and vacancies, in 12 elemental metals, by 30% on average, where our limit for passing is 35%. The 6 vacancies were off by a factor of 1.6 on average (5 too high), and the 12 solutes in cobalt by a factor of 1.6 on average (11 too low). The worst was a magnetic solute, too low by a factor of 4.9 in r²SCAN, but within a quarter in three other functionals. The main method differed from 6 less certain values, among them Ru's only two, by a factor of 2.3 on average. We found no measurement for Rh, Ir or a compound.", "host": {"formula": "Mo", "structure": "bcc", "space group": "Im-3m (229)", "a, b and c in r²SCAN, Å": [3.151, 3.151, 3.151]}, "defects": [{"defect": "Sn on the Mo site", "the added resistivity in the dilute limit, in µΩ·cm per at.%, as a mean over directions": {"r²SCAN": 6.71, "PBEsol": 6.17, "RPBE": 6.5, "LAK": 7.63}, "the methods' range, as % of their mean": 22, "that resistivity from the small cell, in r²SCAN": {"relaxed": 6.49, "with the host's atoms left on their sites": 6.3}, "the relaxed defect, in r²SCAN": {"nearest atoms' distances from it, Å (and those of their sites in the perfect crystal)": ["8 Mo at 2.80 (2.73)", "6 Mo at 3.14 (3.15)"], "largest move of a host atom, Å": 0.07, "swelling of the crystal at a fixed number of sites, Å³, from the stress": 4.1, "Bader charge, e": -0.22}, "search": {"starts": 1}, "doubts": ["Some of these results are doubtful; see the notes after them."], "notes_on_the_results": {"doubts": ["Its r²SCAN energy of formation is about 0.3 eV lower than in the small cell, and so may not have converged."]}}], "series": ["The resistivity of Sn in place of an atom in conductors for wiring", "The resistivity of foreign atoms on the Mo site of Mo"], "structures, in r²SCAN": {"crystal": {"primitive vectors, Å": [[-1.5755, 1.5755, 1.5755], [1.5755, -1.5755, 1.5755], [1.5755, 1.5755, -1.5755]], "atoms, Å": ["Mo 0 0 0"], "supercell, in primitive vectors": [[6, 0, 0], [0, 6, 0], [0, 0, 6]]}, "Sn on the Mo site": {"place in the crystal, Å": [0.0, 0.0, 0.0], "nearest atoms, from there": ["Sn 0 0 0", "Mo 1.618 1.618 -1.618", "Mo -1.618 -1.618 1.618", "Mo 1.618 -1.618 1.618", "Mo -1.618 1.618 -1.618", "Mo -1.618 1.618 1.618", "Mo 1.618 1.618 1.618", "Mo 1.618 -1.618 -1.618", "Mo -1.618 -1.618 -1.618", "Mo 3.135 0 0", "Mo -3.135 0 0", "Mo 0 3.135 0", "Mo 0 0 3.135", "Mo 0 -3.135 0", "Mo 0 0 -3.135", "Mo 0 -3.164 3.164", "Mo 0 3.164 -3.164", "Mo -3.164 0 3.164", "Mo 3.164 3.164 0", "Mo 3.164 0 3.164", "Mo -3.164 3.164 0", "Mo 0 3.164 3.164", "Mo 0 -3.164 -3.164", "Mo 3.164 0 -3.164", "Mo 3.164 -3.164 0", "Mo -3.164 0 -3.164", "Mo -3.164 -3.164 0"]}}, "run_times": ["r²SCAN relaxation of the perfect crystal in our DFT code (1 atoms): 5 s on 8 vCPUs (AMD EPYC).", "r²SCAN relaxations from several starts, without symmetry, in our DFT code (64 atoms): 517 s on 16 vCPUs (AMD EPYC).", "r²SCAN search for lower electronic states in our DFT code (64 atoms): 829 s on 16 vCPUs (AMD EPYC).", "PBEsol stresses of the perfect crystal, for its volume, in our DFT code (1 atoms): 10 s on 8 vCPUs (AMD EPYC).", "PBEsol search for lower electronic states in our DFT code (64 atoms): 337 s on 16 vCPUs (AMD EPYC).", "RPBE stresses of the perfect crystal, for its volume, in our DFT code (1 atoms): 6 s on 8 vCPUs (AMD EPYC).", "RPBE search for lower electronic states in our DFT code (64 atoms): 125 s on 16 vCPUs (AMD EPYC).", "r²SCAN relaxation in our DFT code (216 atoms): 238 s on 16 vCPUs (AMD EPYC).", "r²SCAN residual resistivity in our DFT code, 3 runs (64 to 216 atoms): 39 to 484 s each on 16 vCPUs (AMD EPYC).", "PBEsol residual resistivity in our DFT code (216 atoms): 245 s on 16 vCPUs (AMD EPYC).", "RPBE residual resistivity in our DFT code (216 atoms): 279 s on 16 vCPUs (AMD EPYC).", "LAK stresses of the perfect crystal, for its volume, in our DFT code (1 atoms): 7 s on 8 vCPUs (AMD EPYC).", "LAK residual resistivity in our DFT code (216 atoms): 326 s on 16 vCPUs (AMD EPYC).", "r²SCAN single point on the perfect supercell in our DFT code, 2 runs (64 to 216 atoms): 11 to 58 s each on 16 vCPUs (AMD EPYC).", "PBEsol single point on the perfect supercell in our DFT code (216 atoms): 51 s on 16 vCPUs (AMD EPYC).", "RPBE single point on the perfect supercell in our DFT code (216 atoms): 58 s on 16 vCPUs (AMD EPYC).", "r²SCAN stresses of the perfect crystal, for its volume, in our DFT code (1 atoms): 6 s on 8 vCPUs (AMD EPYC)."]}